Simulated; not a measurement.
{"formula": "Ni2S3", "space_group": "R-3", "property": "magnetic ground state among collinear orders", "method": {"name": "r²SCAN", "program": "dft", "known_error": "On metals of V to Ni other than oxides and halides in our tests, it told rightly whether a magnet has a net moment or is an antiferromagnet in 82 of 96, made strong magnets' net moments 14% too large on average, and gave moments to 13 of 22 that have no magnetic order. Its competing phases and elements may have used any of our builds. Put on one zero, their energies agreed within 0.13 meV per atom in nine of ten, but about one magnetic run in fifty ended in another state."}, "notes": ["The moments are spins alone, and a site's is that within a sphere whose radius is about 0.4 of its atom's shortest bond.", "A label such as Ni1 counts that element's sites, in the structure's order.", "The polarisation is averaged over about 0.1 eV.", "Moments that are too large can reverse the polarisation's sign, as they do in iron.", "In our tests r²SCAN made most magnetic metals' net moments too large, a few by over half. A weak moment can be several times too large, and even a large one may not be real.", "Without a U, r²SCAN can turn an insulating sulfide or selenide with moments into a metal, as r²SCAN did GaV₄S₈ in our tests, though most such metals had no gap in HSE06 either."], "caution": "Some of these results are doubtful; see the notes after them.", "values": {"magnetic_order": "ferrimagnetic", "kind_of_order_is_decided_in_this_method": true, "net_moment_μB_per_formula_unit": 0.05, "magnetisation_T": 0.007, "site_moments_μB": {"Ni1": -0.91, "Ni2": 0.95, "Ni3": 0.1}, "spin_polarisation_at_fermi_level_percent": 51, "list_of_orders": [{"order": "the ground state's order (spins opposed in all of the Ni1–Ni2 pairs at 4.29 Å and none of the Ni2–Ni2 pairs at 5.83 Å)", "energy_meV_per_magnetic_atom": 0}, {"order": "spins opposed in 2/3 of the Ni1–Ni2 pairs at 4.29 Å and 2/3 of the Ni2–Ni2 pairs at 5.83 Å", "energy_meV_per_magnetic_atom": 29}, {"order": "spins opposed in half of the Ni1–Ni2 pairs at 4.29 Å and 2/3 of the Ni2–Ni2 pairs at 5.83 Å", "energy_meV_per_magnetic_atom": 39}]}, "structure": {"cell": {"a": 5.828, "c": 15.991}, "sites": [["Ni", "3a", 0, 0, 0], ["Ni", "3b", 0, 0, 0.5], ["Ni", "6c", 0, 0, 0.1741], ["S", "18f", 0.0007, 0.3191, 0.091]], "relaxed_in": "r²SCAN", "starting_structure": "a calculated one from the Alexandria database"}, "ground_state": {"method": "r²SCAN", "program": "dft", "energy_above_hull_meV_per_atom": 90}, "notes_on_the_results": {"notes": ["By their coarse meshes of k-points, the list's energies can be several meV off.", "Spins are opposed in all of the Ni1–Ni2 pairs at 4.29 Å and in none of the Ni1–Ni1 pairs at 5.83 Å.", "This is the lowest state found from 13 collinear starts. The list's distances and energies, per magnetic atom, are from rougher runs with fewer k-points, on the structure relaxed from parallel spins. Some spins of a parallel start turned over by themselves, so there is no relaxed parallel state to compare with. The list leaves out further states, from +44 up. The atoms that count as magnetic here are half of the Ni."]}}